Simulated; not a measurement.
{"formula": "FrHTe", "space_group": "Amm2", "property": "spin–orbit splittings at the band edges", "method": {"name": "r²SCAN with spin–orbit coupling", "program": "dft", "known_error": "In our tests on 11 semiconductors with no atom heavier than tellurium, r²SCAN's split-off energies were typically 5% under the measured ones (in Carrier and Wei, arXiv:cond-mat/0403409), while its gaps are usually too narrow, and its spin splittings have had only one test against measurement (Sakano et al., arXiv:1205.3005)."}, "notes": ["The bands, and so the gap, were made self-consistent with spin–orbit coupling, with no atom moved.", "Coordinates of k are in the reciprocal axes of the conventional cell.", "The remaining notes are on the crystal's structure and ground state.", "Nearly all the compounds of Fr from which the hull is built are copies of like elements' compounds, so a missing competing phase is likelier than usual.", "Without spin–orbit coupling, a narrow gap in r²SCAN+rVV10 of a compound of Sb, Te, Hg or Tl can be too wide as well as too narrow."], "caution": "Some of these results are doubtful; see the notes after them.", "values": {"r²SCAN_gap_without_the_coupling_eV": 0.72, "r²SCAN_gap_with_the_coupling_eV": 0.63, "valence_top_at": "near k = (0, 0.05, 1)", "conduction_bottom_at": "near k = (0.5, 0.3, 0)", "valence_spin_splitting_meV": 13, "valence_spin_splitting_coefficient_α_eV_Å": 0.13, "conduction_spin_splitting_meV": 9}, "structure": {"cell": {"a": 6.507, "b": 6.161, "c": 10.9}, "sites": [["Fr", "2a", 0, 0, 0], ["Fr", "2b", 0.5, 0, 0.3381], ["H", "4d", 0, 0.0611, 0.3028], ["Te", "4c", 0.2839, 0, 0.669]], "relaxed_in": "r²SCAN+rVV10", "starting_structure": "a guess, made by putting other elements into another crystal's structure, with its cell estimated from like compounds, by learned potentials and a fit to DFT's volumes"}, "ground_state": {"method": "r²SCAN+rVV10", "program": "dft", "energy_above_hull_meV_per_atom": 13, "magnetic_order": "none"}, "notes_on_the_results": {"notes": ["r²SCAN's gap with the coupling, 0.63 eV, is well under HSE06's with spin–orbit coupling, 1.07, which can make the spin splittings many times too large.", "Without the coupling, neither edge is a threefold level that lies clear of the other bands, so no split-off energy is given.", "Spins at the valence edge: the band's two branches lie 13 meV apart. The edge lies 0.053 Å⁻¹ from the zone-boundary point k = (0, 0, 1), where time reversal makes them meet, and 3.2 meV higher than the band there. Near that point they part by 2αk, with a linear coefficient α of 0.13 eV Å across [0 0 1] and next to nothing along it. The spins circle round the point at right angles to k, in Rashba's pattern. Their component along any one axis makes up at most 73% of their squared length, with each direction of k weighted by its splitting squared. But the spin–orbit field that splits the branches keeps less to one axis than the spins do, since they follow it more fully along some axes than along others. The field's share, which is the largest α² over the sum of α² along α's three principal axes, is 50%, and counts as the overall share. Rashba's pattern makes up 95% of the spins' squared length, with the same weights.", "Spins at the conduction edge: the band's two branches lie 9.1 meV apart. The edge is a valley away from the k-points at which time reversal makes them meet, so it has no linear coefficient. Of such points the band comes nearest to the edge at the zone-boundary point k = (0.5, 0, 0), 35 meV higher, near which its branches part by 2αk, with α of 0.07 eV Å along [1 0 0] and next to nothing across it."]}, "run_times": {"this_property": ["r²SCAN single point, 2 runs (6 atoms): 17 s (48 k-points) and 32 s (180 k-points) on 4 vCPUs (Intel Xeon).", "r²SCAN single point with band energies, 4 runs (6 atoms, 5×5×5 k-mesh): from 23 s (bands at 26 k-points) to 76 s (bands at 123 k-points) on 4 vCPUs (Intel Xeon), summing to 2.6 min.", "r²SCAN+SOC single point with band energies (6 atoms, 72 k-points, with a search for the band edges over many further k-points): 3.6 min on 16 vCPUs (Intel Xeon).", "Together these used 71 vCPU-minutes."]}}